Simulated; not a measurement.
{"formula": "AgInSnBr6", "space_group": "P4_2nm", "property": "electric field gradients and quadrupole couplings", "method": {"name": "r²SCAN+rVV10", "program": "dft", "known_error": "In our tests on 74 crystals, 83 quadrupole couplings of various elements lay typically 10% from the measured ones, and within 25% four times in five, though small ones can be far off."}, "notes": ["The gradients are for atoms at rest. Vzz is the tensor's principal value of largest size. A coupling is the size of eQVzz/h, for the isotope's tabulated quadrupole moment Q (Stone, IAEA, INDC(NDS)-0833, 2021). A site's number counts its element's sites in the structure's order.", "Spin–orbit coupling is left out, which can move the gradients at and beside In and Sn. In our tests it moved some heavy elements' by next to nothing, and Bi's in Bi₂Se₃ by over half.", "The remaining notes are on the crystal's structure and ground state.", "r²SCAN+rVV10 puts Cu's and Ag's filled d levels too high, so such a compound's gap is typically 1 to 2 eV too narrow, and can close."], "caution": "Some of these results are doubtful; see the notes after them.", "values": {"sites": {"Ag": {"Vzz_1e21_V_per_m2": 1.24, "asymmetry": 0.81}, "In": {"Vzz_1e21_V_per_m2": -1.19, "asymmetry": 0.71, "isotope": "115In", "quadrupole_coupling_size_MHz": 22.3, "highest_NQR_line_MHz": 3.55}, "Sn": {"Vzz_1e21_V_per_m2": -1.9, "asymmetry": 0.21}, "Br1": {"Vzz_1e21_V_per_m2": -25.8, "asymmetry": 0.95, "Vzz_axis": "at right angles to c", "isotope": "79Br", "quadrupole_coupling_size_MHz": 192, "highest_NQR_line_MHz": 110}, "Br2": {"Vzz_1e21_V_per_m2": -26.8, "asymmetry": 0.62, "Vzz_axis": "at right angles to c", "isotope": "79Br", "quadrupole_coupling_size_MHz": 200, "highest_NQR_line_MHz": 106}, "Br3": {"Vzz_1e21_V_per_m2": 29.7, "asymmetry": 0.77, "Vzz_axis": "at right angles to c (towards a neighbouring In)", "isotope": "79Br", "quadrupole_coupling_size_MHz": 221, "highest_NQR_line_MHz": 121}}}, "structure": {"cell": {"a": 6.709, "c": 12.457}, "sites": [["Ag", "2a", 0, 0, 0], ["In", "2a", 0, 0, 0.3355], ["Sn", "2a", 0, 0, 0.6698], ["Br", "4c", 0.1895, 0.1895, 0.1736], ["Br", "4c", 0.1997, 0.1997, 0.4903], ["Br", "4c", 0.2158, 0.2158, 0.8418]], "relaxed_in": "r²SCAN+rVV10", "starting_structure": "a calculated one from the Alexandria database"}, "ground_state": {"method": "r²SCAN+rVV10", "program": "dft", "energy_above_hull_meV_per_atom": 50, "magnetic_order": "none"}, "notes_on_the_results": {"notes": ["By Löwdin's projections, Br1's p orbital along the axis of Vzz holds 1.95 electrons, and the two across it 1.71 each on average; Br2's p orbital along the axis of Vzz holds 1.95 electrons, and the two across it 1.71 each on average; Br3's p orbital along the axis of Vzz holds 1.62 electrons, and the two across it 1.88 each on average. These counts move charge from anions to cations, so they compare only between sites with like neighbours, and to about 0.03 electron. In our tests such counts followed large changes of a gradient, but not always those of about 10%.", "Where the asymmetry is near 1, Vzz's sign and axis say little."]}, "run_times": {"this_property": ["r²SCAN+rVV10 single point with electric field gradients (18 atoms, 64 k-points): 49 s on 4 vCPUs (Intel Xeon).", "r²SCAN+rVV10 single point (18 atoms, 64 k-points): 69 s on 4 vCPUs (Intel Xeon).", "Together these used 7.9 vCPU-minutes."]}}